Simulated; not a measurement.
{"material": "amorphous Si₄₀Al₃₁Ti₁₉B₁₀ oxide", "nominal_atomic_percent": {"Al": 11.09, "B": 3.58, "O": 64.22, "Si": 14.31, "Ti": 6.8}, "how_its_cells_were_made": "The learned potential PET-MAD-S 1.6 cooled 6 melts of about 99 atoms (starting temperature 3900 to 4400 K) at 110 to 120 K/ps, with its pressure corrected to DFT's, to 45% of their starting temperature, and then to 300 K in a few ps. VASP, in r²SCAN+rVV10 without spin, then relaxed each glass's atoms and volume at 0 K. Springs kept the hot anions from pairing. So fast a quench leaves more disorder than a real glass has, and the composition may really crystallise or unmix.", "cell": "Number 1 of 6. One cell's values scatter about the glass's.", "atoms_in_the_cell": {"Al": 11, "B": 3, "O": 63, "Si": 14, "Ti": 7}, "structure": {"method": "A learned potential's quench, last relaxed in r²SCAN+rVV10 by our DFT code.", "cubic_cell_side_angstrom": 10.946, "positions_angstrom": {"Al": [[8.15, 7.52, 2.79], [9.26, 0.18, 6.15], [5.95, 10.86, 5.81], [8.67, 9.27, 8.29], [10.9, 8.51, 3.9], [6.05, 5.4, 10.18], [3.55, 0.43, 0.51], [10.36, 1.43, 10.71], [5.35, 3.15, 6.03], [7.76, 2.44, 6.7], [8.03, 8.2, 5.49]], "B": [[4.19, 3.47, 0.15], [1.46, 7.28, 0.21], [7.84, 9.83, 1.18]], "O": [[6.04, 4.91, 3.48], [3.69, 10.31, 10.05], [7.48, 0.7, 6.24], [6.92, 3.01, 5.17], [3.16, 5.46, 7.04], [6.49, 9.03, 5.91], [2.01, 2.18, 6.04], [9.14, 6.47, 10.44], [0.78, 8.91, 5.37], [0.29, 1.83, 9.17], [4.89, 7.44, 7.41], [0.18, 0.17, 6.7], [1.96, 0.13, 1.09], [5.77, 2.14, 2.8], [8.67, 1.76, 10.54], [0.48, 7.01, 3.22], [9.51, 2.0, 6.81], [0.79, 6.72, 10.11], [4.46, 6.63, 4.93], [7.83, 8.54, 1.47], [5.66, 10.75, 4.11], [4.54, 6.68, 2.35], [3.88, 2.15, 0.0], [3.82, 4.38, 1.08], [1.74, 5.15, 4.61], [9.72, 4.2, 0.62], [3.91, 3.69, 5.26], [6.25, 1.06, 9.64], [0.52, 3.89, 7.0], [10.48, 10.72, 0.35], [7.06, 8.59, 8.47], [2.4, 6.57, 0.87], [9.13, 8.28, 4.08], [9.98, 8.53, 9.09], [5.75, 5.07, 6.52], [5.05, 10.11, 7.44], [1.94, 9.55, 7.85], [8.28, 4.24, 7.06], [6.76, 7.35, 3.85], [8.25, 10.78, 2.14], [7.17, 4.97, 0.48], [10.27, 6.16, 8.05], [10.58, 1.98, 1.57], [6.14, 2.75, 7.62], [9.68, 0.49, 4.41], [4.73, 1.39, 5.94], [8.83, 6.07, 2.16], [4.71, 0.04, 1.68], [8.66, 3.07, 2.86], [0.11, 4.28, 2.89], [7.5, 10.25, 10.89], [1.18, 8.56, 0.59], [3.56, 1.44, 8.34], [10.18, 5.54, 5.06], [0.12, 9.84, 2.64], [8.57, 0.03, 8.63], [6.89, 5.72, 8.74], [5.03, 3.88, 10.01], [4.8, 6.46, 10.69], [2.69, 10.71, 5.79], [9.0, 9.38, 6.52], [7.92, 6.69, 6.41], [3.43, 1.25, 3.72]], "Si": [[7.79, 0.56, 9.94], [5.45, 6.42, 3.65], [5.9, 8.7, 7.41], [8.68, 5.48, 0.67], [10.29, 7.03, 9.46], [0.79, 10.01, 1.08], [0.36, 5.56, 3.85], [3.19, 1.24, 5.32], [1.34, 9.97, 6.39], [4.48, 6.19, 6.47], [10.0, 3.46, 2.01], [4.9, 0.75, 3.08], [7.21, 5.51, 7.23], [3.91, 6.06, 1.0]], "Ti": [[5.06, 2.19, 9.06], [9.81, 0.43, 2.68], [6.91, 3.36, 3.36], [2.35, 4.18, 5.95], [10.02, 5.0, 6.76], [3.43, 10.53, 8.36], [0.32, 1.99, 7.4]]}}, "density": {"method": "The volume that VASP's r²SCAN+rVV10 gave after the learned potential's quench.", "known_error": "It was 4% from the measured density (root mean square) in 45 oxide glasses and dense films.", "g_per_cm3": 2.62}, "thermal_conductivity": {"method": "Calculated by the harmonic theory of Allen and Feldman, in r²SCAN+rVV10 without spin, by our plane-wave PAW DFT code. That relaxed the cell's atoms again at its volume, to 0.003 eV/Å, and found its force constants by perturbation theory, at 500 eV and Γ. They were interpolated to 4×4×4 wavevectors, with the long-ranged forces of the Born charges. A mode's diffusivity sums its couplings to the others by the heat flux, and we gave that sum's delta function a Gaussian's standard deviation of 1.5 meV, which is four spacings of the lower half of the modes. The modes have Bose–Einstein statistics, and the structure is frozen at every temperature. Anharmonicity, the long free paths of sound waves, any electrons' heat and a film's interfaces are left out.", "known_error": "It usually reads low, and it failed its check on films. For about 55 bulk oxide glasses at room temperature, it gave a median 0.8 of the measured value, and 0.65 to 1.1 for eight in ten. About a quarter of those were measured as diffusivities, which we multiplied by our own heat capacities. For 19 oxide and nitride films the median was 0.8 too, but that range was 0.5 to 1.6, and it predicted the changes between one laboratory's films no better than assuming none. In–Zn and In–Ga–Zn oxides read 0.45 to 0.75, and no oxide of Hf or Zr could be checked. Other temperatures are nearly unchecked, and the cold values can be much lower still, as Si₃N₄'s was at 100 K.", "at_300_k_w_per_m_k": 0.909, "along_x_y_and_z_at_300_k_w_per_m_k": [0.86, 0.914, 0.955], "by_temperature_w_per_m_k": {"100 K": 0.441, "150 K": 0.622, "200 K": 0.749, "250 K": 0.841, "300 K": 0.909, "400 K": 1.0, "500 K": 1.06, "600 K": 1.09}}, "dielectric_response": {"method": "Perturbation theory in r²SCAN+rVV10 by our DFT code, on a shifted 2×2×2 mesh, with the ions' part from the harmonic modes at Γ. One soft mode can dominate that part in a cell.", "known_error": "These weren't themselves checked against measurements. In 356 oxide cells both constants were a median 2% above those of a method in VASP, whose static constant erred by about 25% against measured oxides. That one was 1.6 to 1.8 times too high for five of nine films with much La or Zr, and only 0.4 to 0.6 of the four highest measured constants, those of Nb₂O₅, SrTa₂O₆, LaLuO₃ and a bismuth borate.", "electronic_dielectric_constant": 2.68, "static_dielectric_constant": 6.68, "mean_born_charges_e": {"Al": 2.87, "B": 2.41, "O": -1.78, "Si": 3.37, "Ti": 3.71}}, "run_times": ["r²SCAN+rVV10 relaxation, perturbation theory with a field and Allen–Feldman sums in our DFT code (98 atoms): 398 s on 16 vCPUs (AMD EPYC)."]}